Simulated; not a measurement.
{"step": "Al(Me-amd)Cl* → Al(Me-amd)* + Cl*", "abbreviations": {"Me-amd": "N,N'-dimethylacetamidinate, C4H9N2"}, "face": "θ-CuAl₂(001)", "about": "Part of a network of reactions for the thermal atomic layer deposition of CuAl2 on itself. The slab was cut from the crystal at rev-vdW-DF2's lattice (a = 6.044, c = 4.870 Å), and is 7.1 Å thick, with its lowest 55% of atoms held and Al outermost. In rev-vdW-DF2 it had the lowest surface energy of 29 endings of 9 low-index faces that aren't polar, each in its smallest cell, at chemical potentials midway between those of the film's equilibria with its two neighbouring solids. In rev-vdW-DF2's tests of this slab with Cl, CO and an adatom, a finer k-mesh than the energies' moved an energy of adsorption by up to 0.07 eV (5.8%), a wider cell (where the site was the same) by 0.02 eV (1.8%), and more held layers by 0.10 eV (8.0%), where the percentages are of those energies' mean size. The film is taken to be this form of the crystal, though it may grow in another, or be amorphous.", "method": "Plane-wave PAW DFT in our DFT code. rev-vdW-DF2 made the structures and vibrations, from starts that learned potentials proposed, and r²SCAN+rVV10, optB88-vdW and RPBE are single points on those structures. optB88-vdW is close kin to rev-vdW-DF2, so their agreement shows little, and RPBE has no dispersion, so it binds large fragments too weakly. A star marks what is adsorbed. Each fragment is alone in its cell on a clean face, where a film that grows is crowded and rough. Energies are electronic, with no zero-point energy unless they say so. The slab is Al64Cu24, with its lowest 48 atoms held, in a cell of 1.46 nm² by 25 Å, with a dipole correction. Its k-mesh is 3×3 for structures and 3×3 for energies, which are extrapolated from a Gaussian smearing of 0.2 eV. Each energy had a search for lower electronic states. rev-vdW-DF2's also tested for a magnet, and the other methods have spin only where it found one. Wavenumbers are with the slab held still, so by the reduced mass the stretch of a bond to one of its atoms is too low, by up to about half where that atom is much the lighter. Reactants and products are each at their lowest found, and apart, from runs that aren't among those timed here. Atoms count as bonded within 1.22 times the sum of their covalent radii plus 0.1 Å, and hollows of different stacking aren't told apart.", "search": "The learned potential PET-MAD began 18 scans and 40 guesses with the bonds half made, and refined the lowest, which it also tried at 24 other places. Another learned potential climbed from 32 copies of the lowest tops. DFT tried 3 of the lowest paths, and a lower one may exist. Moves between sites and conformers are taken to be faster than the step. One calculator jumped between all these structures, which is the likely cause of any warning on its trajectory's energy.", "known_errors": ["Against 15 barriers of small molecules on Ru, Rh, Ir and NiAl, derived from measurements (three are those of functionals that match molecular beams, one of them RPBE), the mean absolute error was 0.41 eV (46% of the mean size) in rev-vdW-DF2, 0.50 (55%) in r²SCAN+rVV10, 0.35 (39%) in optB88-vdW and 0.16 (18%) in RPBE. On average rev-vdW-DF2 put the 7 from the gas 0.56 eV (77%) too low, the 5 splittings on the surface 0.29 eV (31%) too low and the 3 recombinations 0.28 eV (22%) too high. In rev-vdW-DF2, 29 differences between them of over 0.2 eV (0.87 on average) were 58% off, and 86% had the right sign. So rev-vdW-DF2 missed our pass mark (0.2 eV and 25%, with differences under 50% off and 85% right in sign). RPBE met it. Trends between faces are barely tested. No measured case had a halogen, a precursor or a large ligand, or was on Mo or a silicide.", "In all 26 whole reactions that were checked against tabulated enthalpies (of metal halides, carbonyls and RuO₄), all four methods put the way from the gaseous precursor to the film too far uphill, by a mean 1.6 to 1.9 eV a molecule (47% to 57% of the mean size). Their spread doesn't show this error, and how it's shared among the steps is unknown.", "A random 162 steps were searched again on PET-MAD alone, about three times as hard and from another seed. In rev-vdW-DF2 its top was over 0.1 eV lower (about 14% of a typical barrier) in 24, and that much higher in 11. Only 10 of the lower ones were converged saddles that lead to the products, and those were at most 0.5 eV lower.", "As a test of the program alone, VASP made r²SCAN+rVV10 single points on the same structures for 1099 steps of smaller fragments without spin. Its barriers differed from our DFT code's by a mean 0.004 eV (0.6% of their mean size), and by at most 0.03."], "outcome": "The top is a saddle that was converged on DFT's forces, with a negative curvature along its mode. DFT relaxations from its two sides gave the structures before and after it. Those could stop at 0.05 eV/Å, so either may be a shelf and no true minimum.", "top_above_the_reactants_eV": {"rev-vdW-DF2": 0.75, "r²SCAN+rVV10": 0.79, "optB88-vdW": 0.81, "RPBE": 0.88, "range": "0.13 eV, 16% of their mean size (0.06 eV without RPBE)"}, "reaction_energy_eV": {"rev-vdW-DF2": 0.44, "r²SCAN+rVV10": 0.54, "optB88-vdW": 0.45, "RPBE": 0.52, "range": "0.10 eV, 21% of their mean size (0.10 eV without RPBE)", "signs": "agree"}, "rates": {"about": "By transition-state theory, at kT/h over the highest in free energy of the top and the two sides, with no tunnelling, diffusion or count of equivalent paths. Where two fragments meet, a constant is per site, and is to be multiplied by both coverages. The adsorbate's atoms vibrate harmonically on a rigid slab, with imaginary modes and those under 50 cm⁻¹ raised to that, which understates the entropy of what is loosely bound.", "°C": [200, 300, 400], "forward": {"rev-vdW-DF2_zero_point_change_to_the_top_eV": -0.04, "rev-vdW-DF2_prefactor_over_the_top_at_300_°C_per_s": "6.0e+12", "log10_rate_constant_per_s": {"rev-vdW-DF2": [5.2, 6.6, 7.5], "r²SCAN+rVV10": [4.8, 6.2, 7.2], "optB88-vdW": [4.5, 6.0, 7.0], "RPBE": [3.8, 5.5, 6.6], "range": [1.4, 1.1, 0.9], "range_without_RPBE": [0.7, 0.6, 0.5]}}, "backward": {"rev-vdW-DF2_zero_point_change_to_the_top_eV": 0.01, "rev-vdW-DF2_prefactor_over_the_top_at_300_°C_per_s": "2.0e+12", "log10_rate_constant_per_s": {"rev-vdW-DF2": [8.9, 9.5, 9.9], "r²SCAN+rVV10": [9.5, 10.0, 10.4], "optB88-vdW": [8.4, 9.1, 9.5], "RPBE": [8.5, 9.1, 9.6], "range": [1.1, 0.9, 0.9], "range_without_RPBE": [1.1, 0.9, 0.9]}}}, "in_rev-vdW-DF2": {"apart": {"Al(Me-amd)Cl*": "Al to 3 Al; N to 1 Al (×2); C to 1 Al", "Al(Me-amd)*": "Al to 4 Al and 1 Cu; N to 1 Al; C to 1 Al; N to 2 Al", "Cl*": "Cl to 1 Al"}, "along_the_path": {"before": {"eV_against_the_top_on_the_structures_mesh": -0.46, "parting_Al1–Cl17_Å": 2.3, "bonded": "Al to 4 Al and 1 Cu; N to 1 Al (×2); C to 1 Al; Cl to 1 Al"}, "top": {"eV_against_the_top_on_the_structures_mesh": 0.0, "parting_Al1–Cl17_Å": 3.81, "bonded": "Al to 4 Al and 1 Cu; N to 1 Al (×2); C to 1 Al; Cl to 1 Al"}, "after": {"eV_against_the_top_on_the_structures_mesh": -0.35, "parting_Al1–Cl17_Å": 5.0, "bonded": "Al to 4 Al and 1 Cu; N to 1 Al (×2); C to 1 Al; Cl to 1 Al"}}, "at_the_top": {"bonds_to_the_slab_Å": {"Al1–Al(s)": [2.66, 2.75, 2.84, 3.04], "Al1–Cu(s)": [2.68], "N6–Al(s)": [1.91], "C7–Al(s)": [2.16], "N12–Al(s)": [1.97], "Cl17–Al(s)": [2.31]}, "own_bonds_Å": {"Al1–N6": 2.03, "C2–N6": 1.48, "N6–C7": 1.52, "C7–C8": 1.52, "Al1–N12": 1.99, "C7–N12": 1.5, "N12–C13": 1.47}, "bader_charge_e": -2.18, "bader_charges_e": {"Al1": 1.03, "C2": 0.31, "N6": -1.51, "C7": -0.04, "C8": 0.01, "N12": -1.51, "C13": 0.31, "Cl17": -0.84}, "work_function_eV": {"clean": 4.06, "with_it": 3.8}, "d_band_centre_of_the_bonded_atoms_when_clean_eV": -3.8, "largest_move_of_a_slab_atom_Å": 0.66, "wavenumbers_cm-1": "66i 75 90 107 118 139 176 193 207 221 223 237 286 292 319 332 352 375 406 506 541 667 718 752 996 1021 1058 1067 1082 1098 1105 1137 1174 1352 1391 1400 1419 1426 1439 1444 1453 1457 2896 2911 2923 2965 2975 2987 2993 3000 3001", "structure_Å": "Al1 0.00 0.00 1.76; C2 2.04 1.92 3.03; H3 1.92 1.44 4.01; H4 3.05 2.36 2.97; H5 1.31 2.74 2.97; N6 1.77 0.99 1.91; C7 2.57 -0.30 1.81; C8 3.62 -0.45 2.90; H9 4.15 -1.41 2.80; H10 4.38 0.34 2.81; H11 3.21 -0.40 3.93; N12 1.47 -1.34 1.86; C13 1.56 -2.40 2.87; H14 2.41 -3.08 2.69; H15 0.64 -3.01 2.81; H16 1.63 -2.01 3.90; Cl17 -1.75 3.33 2.33; Cu(s) -0.09 0.24 -0.90; Al(s) -2.10 -0.85 0.36; Al(s) -1.21 2.38 0.30; Al(s) 0.93 -1.96 0.07; Al(s) 1.60 1.70 0.15; Al(s) 3.64 -0.58 -0.05"}}, "run_times": ["a search for a fragment's poses with the learned potential PET-MAD (105 atoms): 1,103 s on 16 vCPUs (AMD EPYC).", "a search for a step's saddles with the learned potential PET-MAD (105 atoms): 1,847 s on 16 vCPUs (AMD EPYC).", "rev-vdW-DF2 search for a saddle and its ends in our DFT code, with the learned potential PET-MAD choosing the steps (105 atoms): 1,741 s on 16 vCPUs (AMD EPYC).", "rev-vdW-DF2 relaxation of a slab in our DFT code (88 atoms): 45 s on 16 vCPUs (AMD EPYC).", "rev-vdW-DF2 single point on a slab in our DFT code, with a search for lower electronic states, 3 runs (88 to 105 atoms): 29 to 341 s each on 16 vCPUs (AMD EPYC).", "r²SCAN+rVV10 single point on a slab in our DFT code, with a search for lower electronic states, 2 runs (88 to 105 atoms): 112 to 225 s each on 16 vCPUs (AMD EPYC).", "optB88-vdW single point on a slab in our DFT code, with a search for lower electronic states, 2 runs (88 to 105 atoms): 32 to 63 s each on 16 vCPUs (AMD EPYC).", "RPBE single point on a slab in our DFT code, with a search for lower electronic states, 2 runs (88 to 105 atoms): 34 to 65 s each on 16 vCPUs (AMD EPYC).", "searches for saddles and their ends with a learned potential, and not DFT (105 atoms): 21 s on one shared H100.", "rev-vdW-DF2 force constants of an adsorbate by finite differences in our DFT code, 3 runs (105 atoms): 1,099 to 1,554 s each on 16 vCPUs (AMD EPYC)."]}